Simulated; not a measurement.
{"formula": "HoCr2Si2", "space_group": "I4/mmm", "property": "orbital make-up of the electronic states", "method": {"name": "r²SCAN, with Löwdin's projections of the states", "program": "our DFT code", "known_error": "In our tests on 61 crystals, our DFT code and VASP agreed within 0.05 eV on a centre and 1 point on a share nine times in ten, but another choice of orbitals often changes a share by 10 to 60% of itself, and typically moves a centre by 0.1 eV, or by 0.3 for an early metal's d and 0.7 for a metal's p."}, "notes": ["Our DFT code projects the states on free atoms' orbitals, made orthogonal by Löwdin's method, and our own script averages over energy, so counts and shares are approximate.", "A shell's centre is the mean energy of the middle 80% of its filled states, over all its element's atoms, and its marks are the means around their 10% and 90% points. Its count includes its share of the bonds, so a formally empty shell has one too.", "Energies are from the Fermi level, and states are counted down to −17 eV. A shell may have gaps between its marks, so its centre is a mean and needn't be a level. Weight in a distant band can pull a mark far out, and the centre too.", "Densities of states are of both spins, and are converged to about 5%, except beside narrow peaks and in dips. Those at the Fermi level are averaged over about 0.1 eV, so beside a steep edge they take in its tail.", "The rest of the states lies in shells that aren't named, such as most elements' outer s, or in no orbital, as between the atoms. Most metals' empty p shells aren't projected on, so their neighbours' counts and shares take in part of that weight.", "The d shell of Ho is wide enough to take in part of the neighbours' states, so its weight in the filled states and at the Fermi level can be too high.", "The remaining notes are on the crystal's structure and ground state.", "Ho is calculated as trivalent, with its 4f electrons held in the core, so their moment and levels are left out. Its PAW file is pslibrary's, regenerated with an added f projector that was set by agreement with VASP.", "r²SCAN can give a metal moments that are too large, or that the real one lacks, and can choose the wrong order.", "r²SCAN's large moments on Cr made several metals' volumes over 5% too large in our tests."], "values": {"filled_shells": {"Ho 5d": {"electrons_per_atom": 2.3, "centre_eV": -2.51, "lower_mark_eV": -7.6, "upper_mark_eV": -0.4}, "Cr 3d": {"electrons_per_atom": 5.0, "centre_eV": -2.0, "lower_mark_eV": -4.0, "upper_mark_eV": -0.7}, "Si 3p": {"electrons_per_atom": 3.1, "centre_eV": -3.09, "lower_mark_eV": -5.8, "upper_mark_eV": -1.0}}, "states_at_the_fermi_level_per_eV_per_atom": 0.42, "mean_states_per_eV_per_atom_in_ranges_from_the_fermi_level": {"−1.5 to 0 eV": 0.81, "−0.3 to 0 eV": 0.51, "0 to 0.3 eV": 0.26, "0 to 1.5 eV": 0.45}, "shares_at_the_fermi_level_percent": {"Cr 3d": 54, "Ho 5d": 19, "Si 3p": 18, "the rest": 9}, "states_at_the_fermi_level_per_eV_per_atom_of_its_element": {"Ho 5d": 0.41, "Cr 3d": 0.57, "Si 3p": 0.19}}, "structure": {"cell": {"a": 3.957, "c": 10.677}, "sites": [["Ho", "2a", 0, 0, 0], ["Cr", "4d", 0, 0.5, 0.25], ["Si", "4e", 0, 0, 0.389]], "relaxed_in": "r²SCAN", "starting_structure": "a measured one from the Crystallography Open Database"}, "ground_state": {"method": "r²SCAN", "program": "our DFT code", "energy_above_hull_meV_per_atom": 0, "magnetic_order_without_4f_moments": "antiferromagnetic"}, "notes_on_the_results": {"notes": ["Within 1.5 eV of the Fermi level the density of states, per eV and atom and averaged over about 0.1 eV, is highest (1.45) at −1.45 eV. It stays above half of that from −1.63 to −0.78 eV, which reaches beyond those 1.5 eV. Within 1.5 eV of the Fermi level it is lowest (0.17) at +0.45 eV."]}, "run_times": {"this_property": ["Our DFT code, r²SCAN single point with density of states (5 atoms, 10×10×10 k-mesh, 18×18×18 k-mesh for the density of states, spin-polarised): 37 s on 16 vCPUs (AMD EPYC)."]}}